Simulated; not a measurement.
{"formula": "CaNi4O6", "space_group": "Cmcm", "property": "magnetic moments under pressure", "method": {"name": "r²SCAN+U (U = 2.4 eV on Ni), from cells of slightly less and more volume with the shape and atoms relaxed, at 0 K", "program": "dft", "known_error": "In our tests of r²SCAN on three strongly magnetic metals, the net moment's fall with pressure was within 12% of the measured one in two of them, but three times too small in YFe₂, and in 29 crystals whose d ln m/d ln V was 1 or more, another meta-GGA found no magnetic order in half, and typically differed by a factor of two in the rest."}, "notes": ["The remaining notes are on the crystal's structure and ground state.", "r²SCAN+U can choose the wrong magnetic order, or give one to a crystal that really has none."], "caution": "The crystal's structure or ground state is in some doubt; see the notes after the results.", "structure": {"cell": {"a": 3.013, "b": 9.725, "c": 14.766}, "sites": [["Ca", "4c", 0, 0.161, 0.25], ["Ni", "8f", 0, 0.0885, 0.6315], ["Ni", "8f", 0, 0.3621, 0.5418], ["O", "4a", 0, 0, 0], ["O", "4c", 0, 0.8335, 0.25], ["O", "8f", 0, 0.2748, 0.0782], ["O", "8f", 0, 0.4569, 0.653]], "relaxed_in": "r²SCAN+U (U = 2.4 eV on Ni)", "starting_structure": "a calculated one from the Materials Project"}, "values": {"log_moment_slope_with_log_volume": 0.32, "hydrostatic_bulk_modulus_GPa": 169}, "ground_state": {"method": "r²SCAN+U", "program": "dft", "energy_above_hull_meV_per_atom": 54, "magnetic_order": "ferromagnetic"}, "notes_on_the_results": {"notes": ["With 2% less and more volume (steps of 0.02 in ln V), and the shape and atoms relaxed, in the same magnetic order, the pressure changes by +3.54 and −3.23 GPa, which is a bulk modulus of 169 GPa. Each 1% of volume changes a by 0.32%, b by 0.30% and c by 0.38%.", "The integral of the spin density's size, which is 0.60 μB per atom, changes by −0.63% when squeezed and by +0.64% when stretched, so d ln m/d ln V is 0.32. The net moment doesn't change.", "The remaining notes are on the crystal's structure and ground state.", "The crystal comes out as a metal with its U, which suits insulators: a U favours moments, and an order of charges or orbitals that would open a gap can be missed."]}, "run_times": {"this_property": ["r²SCAN+U relaxation in a fixed cell, 6 runs (22 atoms, 480 k-points, spin-polarised): from 47 s (2 steps) to 1.7 min (5 steps) on 16 vCPUs (AMD EPYC), summing to 7.3 min."]}}